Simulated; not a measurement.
{"formula": "C10H13Br2N", "space_group": "Fdd2", "property": "electric field gradients and quadrupole couplings", "method": {"name": "r²SCAN+rVV10", "program": "dft", "known_error": "In our tests on 74 crystals, 83 quadrupole couplings of various elements lay typically 10% from the measured ones, and within 25% four times in five, though small ones can be far off."}, "notes": ["The gradients are for atoms at rest. Vzz is the tensor's principal value of largest size. A coupling is the size of eQVzz/h, for the isotope's tabulated quadrupole moment Q (Stone, IAEA, INDC(NDS)-0833, 2021). A site's number counts its element's sites in the structure's order.", "Our tests had no ²H, and no ¹⁴N in a molecule. Where water or a CH₃, NH₃ or NH₄ group turns, a measured coupling is an average, and can be far smaller.", "The remaining notes are on the crystal's structure and ground state.", "In a crystal of molecules, the gap in r²SCAN+rVV10 was typically 35 to 45% narrower than by G₀W₀ in our tests."], "values": {"sites": {"C1": {"Vzz_1e21_V_per_m2": 2.3, "asymmetry": 0.09}, "C2": {"Vzz_1e21_V_per_m2": -2.74, "asymmetry": 0.61}, "C3": {"Vzz_1e21_V_per_m2": 3.19, "asymmetry": 0.14}, "C4": {"Vzz_1e21_V_per_m2": 1.85, "asymmetry": 0.41}, "C5": {"Vzz_1e21_V_per_m2": 4.87, "asymmetry": 0.11}, "C6": {"Vzz_1e21_V_per_m2": 2.63, "asymmetry": 0.63}, "H1": {"Vzz_1e21_V_per_m2": 2.92, "asymmetry": 0.07, "isotope": "2H", "quadrupole_coupling_size_MHz": 0.202, "highest_NQR_line_MHz": 0.155}, "H2": {"Vzz_1e21_V_per_m2": 2.77, "asymmetry": 0.04, "isotope": "2H", "quadrupole_coupling_size_MHz": 0.191, "highest_NQR_line_MHz": 0.145}, "H3": {"Vzz_1e21_V_per_m2": 2.75, "asymmetry": 0.05, "isotope": "2H", "quadrupole_coupling_size_MHz": 0.19, "highest_NQR_line_MHz": 0.145}, "H4": {"Vzz_1e21_V_per_m2": 2.67, "asymmetry": 0.07, "isotope": "2H", "quadrupole_coupling_size_MHz": 0.185, "highest_NQR_line_MHz": 0.142}, "H5": {"Vzz_1e21_V_per_m2": 2.6, "asymmetry": 0.05, "isotope": "2H", "quadrupole_coupling_size_MHz": 0.18, "highest_NQR_line_MHz": 0.137}, "H6": {"Vzz_1e21_V_per_m2": 2.83, "asymmetry": 0.05, "isotope": "2H", "quadrupole_coupling_size_MHz": 0.196, "highest_NQR_line_MHz": 0.149}, "H7": {"Vzz_1e21_V_per_m2": 2.87, "asymmetry": 0.09, "isotope": "2H", "quadrupole_coupling_size_MHz": 0.198, "highest_NQR_line_MHz": 0.153}, "N": {"Vzz_1e21_V_per_m2": -11.7, "asymmetry": 0.02, "isotope": "14N", "quadrupole_coupling_size_MHz": 5.78, "highest_NQR_line_MHz": 4.36}, "Br": {"Vzz_1e21_V_per_m2": 70.1, "asymmetry": 0.01, "Vzz_axis": "towards a neighbouring C", "isotope": "79Br", "quadrupole_coupling_size_MHz": 523, "highest_NQR_line_MHz": 262}}}, "structure": {"cell": {"a": 13.238, "b": 13.664, "c": 11.957}, "sites": [["C", "8a", 0, 0, 0], ["C", "8a", 0, 0, 0.2368], ["C", "16b", 0.0708, 0.0544, 0.0595], ["C", "16b", 0.0725, 0.0536, 0.1756], ["C", "16b", 0.0721, 0.2357, 0.6664], ["C", "16b", 0.0813, 0.0447, 0.4151], ["H", "8a", 0, 0, 0.9095], ["H", "16b", 0.0155, 0.2688, 0.7204], ["H", "16b", 0.0406, 0.2228, 0.5836], ["H", "16b", 0.0552, 0.0552, 0.5006], ["H", "16b", 0.0994, 0.1177, 0.3826], ["H", "16b", 0.1263, 0.0982, 0.0152], ["H", "16b", 0.13, 0.0959, 0.218], ["N", "8a", 0, 0, 0.3521], ["Br", "16b", 0.0959, 0.1037, 0.7278]], "relaxed_in": "r²SCAN+rVV10", "starting_structure": "a measured one from the Crystallography Open Database"}, "ground_state": {"method": "r²SCAN+rVV10", "program": "dft", "energy_above_hull_meV_per_atom": 186, "magnetic_order": "none"}, "notes_on_the_results": {"notes": ["Among the atoms of Br, Vzz lies along 4 different directions.", "By Löwdin's projections, Br's p orbital along the axis of Vzz holds 1.25 electrons, and the two across it 1.96 each on average. These counts move charge from anions to cations, so they compare only between sites with like neighbours, and to about 0.03 electron. In our tests such counts followed large changes of a gradient, but not always those of about 10%.", "The remaining notes are on the crystal's structure and ground state.", "Its volume ends 7% smaller than in the measured structure from which it began. The calculation leaves out thermal and zero-point expansion."]}, "run_times": {"this_property": ["r²SCAN+rVV10 single point with electric field gradients (52 atoms, 75 k-points): 21 s on 16 vCPUs (AMD EPYC).", "r²SCAN+rVV10 single point (52 atoms, 75 k-points): 28 s on 16 vCPUs (AMD EPYC).", "Together these used 13 vCPU-minutes."]}}